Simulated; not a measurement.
{"conductor": "RhSi (MnP type)", "space_group": "Pnma", "grain_boundary": "asymmetric 78° boundary (1 -3 -1)/(-4 2 -1)", "series": ["Asymmetric high-angle grain boundaries in RhSi (MnP type)"], "method_of_the_energies": "Plane-wave PAW DFT in our DFT code, at 0 K, without vibrations or spin–orbit coupling. The periodic cell has 248 atoms, and two boundaries about 16 Å apart, which an inversion makes alike. r²SCAN relaxed its atoms (to 0.015 eV/Å, on a coarser mesh, and without the program's test for saddles) and its third vector. The energies are single points on a mesh of 18 k-points in the whole zone, in a single layer along the normal, with a Gaussian smearing of 0.15 eV extrapolated to none, and with the search for lower electronic states on. Those in PBEsol and RPBE are on r²SCAN's structures, scaled evenly to each method's own bulk volume. The plane waves fade out smoothly around 450 eV in r²SCAN, 450 eV in PBEsol and 450 eV in RPBE. The boundary's energy is the excess over the perfect crystal, strained as each grain is, on the same k-points in the plane, so that much of their error cancels.", "method_of_the_resistance": "Landauer transmission at zero bias between two semi-infinite perfect crystals, from plane-wave PAW DFT in our DFT code, in r²SCAN, PBEsol and LAK (the meta-GGA of Lebeda, Aschebrock and Kümmel), all on one structure. The junction's potential comes from a slab of 367 atoms, with about 15 Å or more of each crystal, k-points that span 38 Å or more, a Gaussian smearing of 0.1 eV and no search for lower electronic states. Each crystal's potential comes from a bulk run of its own. The plane waves fade out smoothly around 450 eV in r²SCAN, 360 eV in PBEsol and 570 eV in LAK. The conductance per area, G, is averaged over the electrons' energies at 300 K, with the atoms at rest, and is summed over 50 inequivalent k-points in r²SCAN, on a fixed mesh of 12×8. With G₁ and G₂ the perfect crystals' ballistic conductances, the specific resistance is 1/G − (1/G₁ + 1/G₂)/2, a formula that takes the arriving electrons' directions to be randomised. 1 fΩ m² is 10⁻¹⁵ Ω m². The junction is one boundary of the periodic cell, cut midway to the next on each side, and not relaxed again. The program's second, refined self-consistent run was left out.", "structure_found_by": "Learned potentials only proposed the structures. 4 independent searches, and one more from their best, made 8,374 trials on the learned PET-MAD-XS, many with annealing, that varied the grains' slide and the boundary's number of atoms, and exchanged unlike atoms, at the crystal's own composition. The learned PET-MAD ranked the best, and another learned potential annealed the lowest again. r²SCAN relaxed 21 candidates, and this is the lowest that ended soundly, as the relaxation's mesh ranked them. No larger repeat was tried, and the search kept the boundary to a layer about 10 Å thick.", "tests": "These tests began from our usual meshes, which have a single layer of k-points along the normal. We tested one randomly drawn high-angle boundary in each of nine conductors, in r²SCAN. Grains about 1.7 times as thick changed the energy by at most 3%. Outside MoSi2, they changed the resistance by 4% in Cu and by under 2% in the rest. In six, 18 Å of each crystal in place of 11, and a finer sum over k-points, each changed the resistance by under 1%. MoSi2's changed by 7% with a longer slab and by 2% with a finer sum. Searches twice as long, from other seeds, changed the energy by at most 1.9% for eight boundaries in elemental metals and eight in compounds, but two of their resistances by 5 and 9%. For one boundary each in CoAl, RhAl, IrAl, NiSi and NiSi2, 22 Å of each crystal in place of 15 changed the resistance by at most 0.4%, though a crystal's potential had strayed by up to 0.5 eV. On 15 ordered grain boundaries in 11 conductors, 25 Å of each crystal in the slab changed the resistance by at most 0.5%. As a second code, SIESTA with TBtrans repeated 21 of our smaller general boundaries and faults in PBEsol, on the same structures and by the same formula. Of those, 9 had guests, and all were drawn at random. Our DFT code's whole resistance differed from SIESTA's by a median 0.9%, and by at most 19%.", "lab_check": "We found no usable measurement of the resistance of a boundary or fault in such a compound. On elemental metals' clean boundaries this method missed its lab check, as in earlier studies, since real polycrystals resisted up to several times as much. These energies haven't been compared with measurements.", "geometry": {"chosen": "At random, from the boundaries with unlike planes on the two sides that fit a small periodic cell, are turned by over 15° and lie over 10° from a symmetric one. It stands for a general boundary, but isn't a draw from a real film's.", "lower grain": {"plane": "(1 -3 -1)", "along_x": "[-1 0 -1]"}, "upper grain": {"plane": "(-4 2 -1)", "along_x": "[-1 -2 0]"}, "disorientation_deg": 78, "that_smallest_equivalent_rotation's_axis_from_the_boundary's_normal_deg": 54, "largest_strain_of_either_grain_in_the_plane_percent": 0.96, "r²SCAN_lattice_constants_A": [5.544, 3.09, 6.379]}, "doubts": ["Some of these results are doubtful; see the notes after them."], "energy_J_m2": {"r²SCAN": 1.05, "PBEsol": 1.09, "RPBE": 0.95}, "resistance": {"r²SCAN": {"specific_resistance_fOhm_m2": 5.13, "conductance_per_fOhm_m2": 0.1236, "perfect_crystal's_ballistic_conductance_per_fOhm_m2": {"lower grain": 0.419, "upper grain": 0.283}, "percent_of_channels_reflected": {"lower grain": 70.5, "upper grain": 56.3}, "percent_that_must_reflect_for_want_of_a_channel_at_the_same_wavevector_of_this_cell": {"lower grain": 37.0, "upper grain": 6.0}, "change_in_the_resistance_on_every_other_k_point_percent": 2.0}, "PBEsol": {"specific_resistance_fOhm_m2": 5.09, "conductance_per_fOhm_m2": 0.1245, "perfect_crystal's_ballistic_conductance_per_fOhm_m2": {"lower grain": 0.423, "upper grain": 0.285}, "percent_of_channels_reflected": {"lower grain": 70.6, "upper grain": 56.3}, "percent_that_must_reflect_for_want_of_a_channel_at_the_same_wavevector_of_this_cell": {"lower grain": 37.0, "upper grain": 6.0}, "change_in_the_resistance_on_every_other_k_point_percent": 1.1}, "LAK": {"specific_resistance_fOhm_m2": 5.43, "conductance_per_fOhm_m2": 0.117, "perfect_crystal's_ballistic_conductance_per_fOhm_m2": {"lower grain": 0.397, "upper grain": 0.27}, "percent_of_channels_reflected": {"lower grain": 70.5, "upper grain": 56.7}, "percent_that_must_reflect_for_want_of_a_channel_at_the_same_wavevector_of_this_cell": {"lower grain": 36.0, "upper grain": 6.0}, "change_in_the_resistance_on_every_other_k_point_percent": 1.3}}, "its_range_across_methods_as_percent_of_their_mean": 6.5, "resistivity_that_one_such_boundary_across_a_line_every_10_nm_would_add_uOhm_cm": {"r²SCAN": 51.3, "PBEsol": 50.9, "LAK": 54.3}, "resistance_over_that_of_a_wall_that_scatters_every_electron_at_random": {"r²SCAN": 1.7, "PBEsol": 1.7, "LAK": 1.7}, "copper_by_the_same_methods": {"of": "the mean of six asymmetric high-angle grain boundaries", "specific_resistance_fOhm_m2": {"r²SCAN": 0.185, "PBEsol": 0.184, "LAK": 0.19}, "this_one's_over_that": {"r²SCAN": 28, "PBEsol": 28, "LAK": 29}}, "another_form_of_this_boundary": {"about": "In r²SCAN, the highest form on which one of the searches ended, as the relaxation's mesh ranked them.", "energy_J_m2": 1.18, "specific_resistance_fOhm_m2": 5.46}, "the_boundary": {"about": "In r²SCAN, against the perfect crystal with as many atoms. An atom is disturbed if its dozen or so nearest neighbours lie, as a root mean square, over 0.24 Å from their places on either side, where one of the wrong element counts as missing.", "repeat's_area_A2": 108.3, "excess_volume_A3_per_A2": 0.25, "disturbed_atoms_per_nm2": 45.3, "thickness_of_their_layer_A": 7.1, "change_in_pairs_within_2.75_A_per_nm2": {"Si–Si": -6.5, "Si–Rh": -10.2, "Rh–Rh": 2.8}, "shortest_distances_A": {"Si–Si": {"here": 2.43, "in_the_bulk": 2.66}, "Si–Rh": {"here": 2.26, "in_the_bulk": 2.41}, "Rh–Rh": {"here": 2.71, "in_the_bulk": 2.84}}, "roomiest_hole's_distance_to_its_atoms_A": {"here": 2.39, "in_the_bulk": 2.03}}, "structure": {"repeat_in_the_plane_A": [[8.3769, 0.0, 0.0], [-2.3802, 12.9256, 0.0]], "lower_crystal": {"fills_the_heights_below_A": -0.291, "vectors_A": [[-8.3769, 0.0, 0.0], [2.3802, -12.9256, 0.0], [-3.5877, 4.0615, 1.0057]], "atoms_A": [["Si", -3.365, 9.655, -0.011], ["Si", 2.192, 12.135, -0.995], ["Si", 0.27, 9.189, -0.125], ["Si", -1.443, 12.6, -0.88], ["Rh", 0.371, 11.541, 0.457], ["Rh", -1.544, 10.248, -1.463], ["Rh", 2.621, 9.897, 0.05], ["Rh", -3.793, 11.893, -1.055]]}, "atoms_between_A": [["Si", 0.26, 9.177, -0.143], ["Si", 5.027, 9.643, -0.023], ["Rh", 2.628, 9.894, -0.006], ["Rh", 3.369, 3.032, 0.006], ["Si", 0.97, 3.283, 0.023], ["Si", 5.736, 3.748, 0.143], ["Rh", 0.372, 11.528, 0.45], ["Rh", 2.032, 5.458, 0.549], ["Si", 7.437, 0.32, 0.872], ["Rh", -0.214, 7.098, 0.938], ["Si", 3.797, 0.786, 0.996], ["Si", 5.764, 7.316, 1.026], ["Rh", 1.405, 1.021, 1.084], ["Si", 2.143, 7.809, 1.126], ["Rh", 7.541, 2.674, 1.478], ["Rh", -1.558, 9.488, 1.572], ["Si", 3.841, 4.402, 1.912], ["Rh", 4.568, 11.136, 1.944], ["Si", 2.191, 11.366, 1.991], ["Si", 0.23, 4.862, 2.02], ["Rh", 6.214, 5.085, 2.114], ["Si", -1.458, 11.84, 2.115], ["Rh", 3.95, 6.724, 2.512], ["Rh", 5.623, 0.636, 2.554], ["Si", 0.263, 8.398, 2.903], ["Rh", 3.369, 2.288, 2.965], ["Si", 5.013, 8.903, 3.015], ["Si", 0.95, 2.54, 3.068], ["Rh", 2.624, 9.126, 3.096], ["Si", 5.728, 2.976, 3.161], ["Rh", 0.367, 10.778, 3.446], ["Rh", 2.017, 4.689, 3.616], ["Si", 5.048, 12.494, 3.877], ["Si", 3.778, 0.041, 3.966], ["Si", 5.786, 6.585, 4.035], ["Rh", 1.376, 0.279, 4.051], ["Rh", -0.19, 6.338, 4.073], ["Si", 2.129, 7.05, 4.193], ["Rh", 7.51, 1.925, 4.556], ["Rh", -1.561, 8.714, 4.589], ["Si", 3.829, 3.675, 4.916], ["Si", 2.203, 10.645, 4.978], ["Rh", 4.581, 10.369, 5.022], ["Si", -1.479, 11.078, 5.057], ["Rh", 6.195, 4.409, 5.093], ["Si", 0.164, 4.11, 5.102], ["Rh", 3.255, 12.807, 5.519], ["Rh", 3.922, 6.013, 5.525], ["Rh", 3.364, 1.544, 5.79], ["Si", 5.008, 8.147, 6.036], ["Si", 0.288, 7.601, 6.046], ["Si", 0.939, 1.768, 6.126], ["Rh", 2.595, 8.396, 6.236], ["Si", 5.76, 2.169, 6.245], ["Rh", 0.328, 10.046, 6.358], ["Rh", 1.981, 3.865, 6.528], ["Si", 5.044, 11.769, 6.946], ["Si", 1.431, 12.311, 6.949], ["Rh", -0.93, 12.464, 6.976], ["Si", 5.85, 5.809, 7.049], ["Rh", -0.13, 5.543, 7.217], ["Si", 2.236, 6.092, 7.338], ["Rh", 4.556, 3.834, 7.401], ["Rh", 6.828, 8.012, 7.511], ["Rh", 7.536, 1.122, 7.519], ["Si", 2.02, 10.14, 7.907], ["Rh", 4.639, 9.636, 8.024], ["Si", -1.357, 10.368, 8.03], ["Rh", 3.708, 1.226, 8.464], ["Rh", 3.259, 12.062, 8.552], ["Si", 2.989, 8.028, 8.619], ["Si", 6.208, 2.765, 8.716], ["Si", 2.645, 3.304, 8.798], ["Si", 1.392, 0.84, 8.996], ["Si", 5.347, 7.413, 9.208], ["Rh", 0.261, 2.998, 9.212], ["Rh", 6.282, 5.13, 9.36], ["Si", 0.642, 5.343, 9.486], ["Rh", 3.341, 5.934, 9.566], ["Rh", 6.523, 9.363, 10.112], ["Rh", 2.283, 9.743, 10.117], ["Si", 4.626, 10.947, 10.16], ["Si", 5.305, 0.935, 10.178], ["Rh", 7.725, 0.353, 10.425], ["Si", -1.21, 11.693, 10.506], ["Si", 0.371, 8.462, 10.576], ["Rh", 0.919, 12.653, 10.73], ["Rh", 2.23, 3.767, 11.081], ["Si", 4.614, 4.522, 11.1], ["Rh", 6.492, 2.94, 11.125], ["Si", 2.992, 7.75, 11.197], ["Rh", 5.313, 6.95, 11.506], ["Si", 7.248, 5.393, 11.512], ["Si", 0.457, 2.243, 11.542], ["Rh", 1.074, 6.381, 11.605], ["Si", 2.969, 1.612, 12.048], ["Rh", -0.06, 10.285, 12.079], ["Si", 2.26, 11.253, 12.166], ["Rh", 4.169, 9.711, 12.166], ["Si", 4.825, 12.086, 12.523], ["Rh", 5.322, 0.664, 12.568], ["Si", 6.48, 8.788, 12.569], ["Rh", 1.137, 0.1, 12.634], ["Rh", -0.048, 4.0, 13.126], ["Rh", 4.172, 3.399, 13.131], ["Si", 0.635, 8.17, 13.183], ["Si", 2.31, 4.963, 13.221], ["Si", 4.835, 5.739, 13.544], ["Si", 6.496, 2.512, 13.577], ["Rh", 2.983, 7.3, 13.577], ["Rh", -1.199, 6.684, 13.641], ["Rh", 6.029, 10.62, 14.07], ["Si", 0.661, 1.882, 14.175], ["Rh", 1.821, 10.024, 14.187], ["Si", -0.041, 11.593, 14.19], ["Rh", 3.013, 1.02, 14.553], ["Si", 2.475, 12.377, 14.578], ["Si", 4.166, 9.167, 14.604], ["Rh", 7.197, 0.408, 14.675], ["Rh", 6.019, 4.32, 15.104], ["Si", 6.684, 8.498, 15.183], ["Rh", 1.838, 3.724, 15.214], ["Si", -0.023, 5.271, 15.247], ["Si", 2.493, 6.089, 15.606], ["Si", 4.17, 2.861, 15.608], ["Rh", 0.633, 7.633, 15.609], ["Rh", 4.839, 7.037, 15.693]], "upper_crystal": {"fills_the_heights_above_A": 15.91, "vectors_A": [[-8.3769, 0.0, 0.0], [2.3802, -12.9256, 0.0], [0.0262, -6.2977, 1.0154]], "atoms_A": [["Si", 2.279, 11.249, 12.172], ["Si", 2.499, 6.083, 15.586], ["Si", 4.147, 9.153, 14.598], ["Si", 0.631, 8.179, 13.161], ["Rh", 2.972, 7.304, 13.568], ["Rh", 1.806, 10.027, 14.191], ["Rh", 4.833, 7.039, 15.696], ["Rh", -0.055, 10.292, 12.063]]}}, "notes_on_the_results": {"doubts": ["Fewer than two of the independent searches ended on a form that r²SCAN puts within 0.03 J/m² of this one, so a lower one may well exist."]}, "run_times": ["r²SCAN relaxation of the bulk, in our DFT code (8 atoms): 8 s on one H100.", "r²SCAN relaxation of the two strained crystals, in our DFT code (8 atoms): 569 s on 16 vCPUs (Intel Xeon 6975P-C).", "search for the boundary's low forms, on the learned potentials PET-MAD-XS and PET-MAD, 5 runs: 5,841 to 5,878 s each on 32 vCPUs (AMD EPYC).", "anneals by molecular dynamics, and relaxations with a learned potential, and not DFT, 3 runs (248 to 260 atoms): 634 to 693 s each on one shared H100.", "r²SCAN relaxation of a form of the boundary, in our DFT code, 21 runs (244 to 264 atoms): 13 to 22 s each on one H100.", "r²SCAN single points of the grains' perfect crystals, in our DFT code, 2 runs (8 atoms): 9 to 18 s each on one H100.", "r²SCAN single point of the bicrystal, in our DFT code, 2 runs (244 to 248 atoms): 70 to 75 s each on one H100.", "PBEsol relaxation of the bulk, in our DFT code (8 atoms): 14 s on one H100.", "PBEsol single point of the bicrystal, in our DFT code (248 atoms): 46 s on one H100.", "PBEsol single points of the grains' perfect crystals, in our DFT code (8 atoms): 15 s on one H100.", "RPBE relaxation of the bulk, in our DFT code (8 atoms): 15 s on one H100.", "RPBE single point of the bicrystal, in our DFT code (248 atoms): 45 s on one H100.", "RPBE single points of the grains' perfect crystals, in our DFT code (8 atoms): 22 s on one H100.", "r²SCAN transmission in our DFT code, 2 runs (365 to 367 atoms): 245 to 266 s each on one H100.", "PBEsol transmission in our DFT code (367 atoms): 219 s on one H100.", "LAK transmission in our DFT code (367 atoms): 357 s on one H100."]}